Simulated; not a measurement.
{"formula": "RbSbS2", "space_group": "P-1", "property": "point defect", "of": {"defect": "S vacancy", "site": ["S", "2i", 0.3285, 0.983, 0.3665]}, "method": {"name": "HSE06 supercell at one k-point, with the atoms held where r²SCAN+rVV10 left them after a search in PBEsol, and corrected for its size", "program": "VASP 6.6.1, with our DFT code for the band gap and the permittivities, and pydefect 0.10.1 for the correction", "known_error": "Seven anion vacancies' levels were 0.5 eV from measured ones on average."}, "notes": ["VASP then ran HSE06 on three of the defect's structures and on the perfect cell, with the atoms held. Those are the states that were stable in r²SCAN or might become so, and the hybrid hasn't tested any other charge. The valence-band top is the perfect cell's highest level, moved by r²SCAN's step from its k-point to the true top, and the gap of 2.7 eV is HSE06's by our DFT code. These values leave out spin–orbit coupling, which hardly changes the ground state's gap.", "Only the nearest neighbours are listed, so longer bonds may be left out.", "The remaining notes are on the crystal's structure and ground state.", "A measured crystal that otherwise matches it is reported with a distortion to a lower symmetry, which the calculated one lacks.", "The gap in r²SCAN+rVV10 is typically 20 to 30% too narrow, by our tests."], "caution": "Some of these results are doubtful; see the notes after them.", "structure": {"cell": {"a": 6.45, "b": 6.467, "c": 12.095, "alpha": 101.11, "beta": 99.47, "gamma": 103.97}, "sites": [["Rb", "2i", 0.1702, 0.4361, 0.3466], ["Rb", "2i", 0.2118, 0.8907, 0.0778], ["Sb", "2i", 0.2843, 0.9877, 0.5868], ["Sb", "2i", 0.3051, 0.4161, 0.8463], ["S", "2i", 0.2611, 0.0235, 0.8179], ["S", "2i", 0.2915, 0.3754, 0.6239], ["S", "2i", 0.3056, 0.4226, 0.0922], ["S", "2i", 0.3285, 0.983, 0.3665]], "relaxed_in": "r²SCAN+rVV10", "starting_structure": "a calculated one from the Materials Project"}, "values": {"host_band_gap_eV": 2.69, "stable_charges": [2, 1, 0], "further_charges_may_be_stable": true, "transition_levels": [{"charges": "+2/+1", "above_valence_band_eV": 1.01, "below_conduction_band_eV": 1.68}, {"charges": "+1/0", "above_valence_band_eV": 1.07, "below_conduction_band_eV": 1.63}]}, "ground_state": {"method": "r²SCAN+rVV10", "program": "our DFT code", "energy_above_hull_meV_per_atom": 0, "magnetic_order": "none"}, "notes_on_the_results": {"notes": ["Charges from +2 to 0 were calculated, in a supercell of 48 atoms whose images lie 10.2 Å apart. There, at one mean-value k-point, away from Γ, VASP relaxed ten defect structures with PBEsol, and then, with r²SCAN+rVV10, the best at each charge that the defect held. A relaxation stops, often at its first step in the second functional, once it is predicted to gain under 4 meV more in the first or 8 meV in the second, and that gain is counted. One that runs out of steps may have up to 50 meV left. The size correction (after Kumagai and Oba) uses a static permittivity of 6 to 46 by axis. Of three sites it is on the one that is lowest at a charge of +2, by 0.24 and 0.28 eV in PBEsol. Its other charges were started only there, and on another site its levels may differ. Of the four sites that S has, only three were calculated.", "As the Fermi level rises through the gap, the defect's charge goes from +2 to +1, then 0. (+2/+1) lies 1.01 eV above the valence-band top and 1.68 eV below the conduction-band bottom. (+1/0) lies 1.07 eV above the valence-band top and 1.63 eV below the conduction-band bottom. No negative state was found to be stable in the gap.", "Counting from the valence-band top, the study from r²SCAN+rVV10's energies, in the same gap, has (+2/+1) at 0.86 eV; (+1/0) at 1.02 eV.", "At a charge of +2, one Sb atom nearby moves 1.0 Å away from the site, and then has 3 S at 2.40 to 2.62 Å, while one other Sb atom moves 0.5 Å. At a charge of +1, with one unpaired electron and 68% of the atoms' spin on one Sb, its 2 nearest Sb (at first 2.42 to 2.72 Å away) move by up to 0.2 Å outwards. At a charge of 0, its 2 nearest Sb (at first 2.42 to 2.72 Å away) move about 0.2 Å inwards.", "No run was made at a negative charge, since the search stops where PBEsol shows no level of the defect's own for more electrons, so such a state isn't ruled out.", "The study in r²SCAN has these doubts, which the hybrid hasn't tested. With the Fermi level at the conduction-band bottom, Sb on S's site and a distant vacancy of Sb together cost 2.4 eV less, so there this vacancy may turn into such a pair.", "The charge +1 is stable by only 0.03 eV, which is within this method's error, so it may not be stable at all. HSE06 often makes so wide a gap too narrow, by a few tenths of an eV or, in the widest, by over 2 eV, so levels may lie further from one edge or both than is given, and one just inside the true gap may be missed.", "The remaining notes are on the crystal's structure and ground state.", "Only estimates put some other structures of this formula higher, so one may still be lower. They rest partly on a stored DFT result in our DFT code's r²SCAN, shifted by a fit to the scale of our DFT code's r²SCAN+rVV10, and partly on a structure that a learned potential relaxed, and DFT didn't."]}, "run_times": {"this_property": ["Our DFT code, r²SCAN single point (16 atoms, 24 k-points): 12 s on 4 vCPUs (AMD EPYC).", "Our DFT code, r²SCAN single point (16 atoms, 100 k-points): 13 s on 16 vCPUs (AMD EPYC).", "Our DFT code, r²SCAN single point with band energies, 3 runs (16 atoms, 24 k-points): from 10 s (bands at 15 k-points) to 16 s (bands at 109 k-points) on 16 vCPUs (AMD EPYC), summing to 38 s.", "Our DFT code, HSE06 single point with band energies (16 atoms, 24 k-points, bands at 4 k-points): 2.9 min on 32 vCPUs (Intel Xeon).", "Our DFT code, r²SCAN single point with band energies (16 atoms, 50 k-points, bands at 4 k-points): 7 s on 16 vCPUs (AMD EPYC).", "Our DFT code, r²SCAN DFPT Γ-point phonons, permittivity and Born charges with their ground state (16 atoms, 40 k-points, further k-points of its own for the field's response): 43 s on 16 vCPUs (AMD EPYC).", "Our DFT code, r²SCAN DFPT Γ-point phonons with their ground state (16 atoms, 160 k-points): 4.2 min on 16 vCPUs (Intel Xeon).", "pydefect, finite-size charge corrections, 10 runs: 2 to 4 s each on 4 vCPUs, summing to 28 s.", "Its runs, timed or not, include those on the perfect crystal, and the semilocal search for the defect's structures."]}}